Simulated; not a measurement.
{"formula": "Mg3Au4Zn2", "space_group": "C2/m", "property": "relaxed structure and formation energy", "method": {"name": "r²SCAN", "program": "our DFT code", "known_error": "On alloys and other crystals with few anions or none in our tests, it missed measured formation enthalpies by 0.05 eV per atom and volumes by 1.5% on average. Its competing phases and elements may have used any of our builds. Put on one zero, their energies agreed within 0.13 meV per atom in nine of ten, but about one magnetic run in fifty ended in another state."}, "notes": ["A learned potential took the relaxation's first steps, and DFT finished it. No distortion of lower symmetry was looked for, except any that an order of spins or orbitals brings, so the crystal may be unstable against one.", "The values with spin–orbit coupling rest on a further run, with no atom moved. All the others leave it out. In our tests on six compounds, our DFT code and VASP differed by 0.01 eV per atom on average in the coupling's effect on the formation energy.", "The hull is built from a list of measured and predicted phases of these elements, in the same method. Most of those were relaxed by a learned potential and then loosely by DFT, which in a few left the potential's cell as it was.", "In our tests the cohesive energies of 22 transition metals missed by 0.4 eV per atom on average, and a compound carries its elements' errors in proportion.", "The states at the Fermi level are averaged over about 0.1 eV.", "A label such as Mg1 counts that element's sites, in the structure's order.", "The formation energy is relative to hcp Mg, fcc Au and hcp Zn.", "Our list of phases has no other structure of this formula, so none was compared."], "values": {"formation_energy_eV_per_atom": -0.407, "energy_above_hull_meV_per_atom": 68, "cohesive_energy_eV_per_atom": 2.83, "band_gap_eV": 0.0, "states_at_fermi_level_per_eV_per_atom": 0.26, "unenhanced_sommerfeld_coefficient_mJ_per_K2_per_mol_of_atoms": 0.62, "density_g_per_cm3": 10.86, "volume_Å3_per_atom": 16.85, "magnetic_order": "none", "formation_energy_with_spin_orbit_eV_per_atom": -0.418, "band_gap_with_spin_orbit_eV": 0.0, "states_at_fermi_level_with_spin_orbit_per_eV_per_atom": 0.27, "dimensions_of_bonding": 3, "is_polar": false, "nearest_neighbours_Å": {"Au–Zn": 2.71, "Mg–Au": 2.71}, "neighbours": {"Mg1": "8 Au (4 at 2.80, 2 at 2.89 and 2 at 2.91 Å) and 4 Zn at 2.90 Å [cuboctahedron]", "Mg2": "6 Au at 2.71 to 2.91 Å, 3 Mg (1 at 2.84 and 2 at 3.01 Å) and 3 Zn (2 at 2.95 and 1 at 3.14 Å) [cuboctahedron]", "Au1": "3 Zn (2 at 2.71 and 1 at 3.17 Å), 6 Mg at 2.71 to 2.91 Å and 3 Au (1 at 2.95 and 2 at 3.08 Å) [cuboctahedron]", "Au2": "4 Mg (1 at 2.74, 2 at 2.80 and 1 at 2.91 Å), 4 Zn (2 at 2.76, 1 at 2.80 and 1 at 2.89 Å) and 4 Au (2 at 2.95 and 2 at 3.08 Å) [cuboctahedron]", "Zn": "7 Au at 2.71 to 3.17 Å and 5 Mg (2 at 2.90, 2 at 2.95 and 1 at 3.14 Å) [cuboctahedron]"}, "lowest_mixture_of_other_formulas": [{"formula": "MgAu", "space_group": "Pm-3m", "share_of_atoms": 0.556, "formation_energy_eV_per_atom": -0.61, "structure_is_from": "the Materials Project"}, {"formula": "AuZn3", "space_group": "Pm-3n", "share_of_atoms": 0.222, "formation_energy_eV_per_atom": -0.18, "structure_is_from": "the Materials Project"}, {"formula": "MgAu2Zn", "space_group": "P6_3/mmc", "share_of_atoms": 0.222, "formation_energy_eV_per_atom": -0.431, "structure_is_from": "OQMD"}], "energy_above_that_mixture_meV_per_atom": 68}, "structure": {"cell": {"a": 8.895, "b": 4.026, "c": 8.68, "beta": 102.74}, "sites": [["Mg", "2a", 0, 0, 0], ["Mg", "4i", 0.3405, 0, 0.4283], ["Au", "4i", 0.0283, 0, 0.3387], ["Au", "4i", 0.3332, 0, 0.1111], ["Zn", "4i", 0.3344, 0, 0.7885]], "relaxed_in": "r²SCAN", "before_relaxation": {"source": "a calculated one from the Alexandria database", "space_group": "C2/m", "cell": {"a": 8.966, "b": 4.117, "c": 8.714, "beta": 103.09}, "sites": [["Mg", "2a", 0, 0, 0], ["Mg", "4i", 0.3398, 0, 0.4286], ["Au", "4i", 0.027, 0, 0.3387], ["Au", "4i", 0.3359, 0, 0.1093], ["Zn", "4i", 0.3325, 0, 0.7861]]}}, "notes_on_the_results": {"notes": ["No lower state came from starting with parallel spins."]}, "run_times": {"relaxation_and_ground_state": ["The learned potential PET-MAD, first guess at the structure, which DFT may not use (9 atoms): 18 s on 4 vCPUs (AMD EPYC).", "Our DFT code, r²SCAN single point, 4 runs (9 atoms): from 11 s (200 k-points, light settings) to 18 s (200 k-points, spin-polarised, light settings) on 4 vCPUs (AMD EPYC), summing to 59 s.", "Our DFT code, r²SCAN single point (9 atoms, 576 k-points): 10 s on 16 vCPUs (AMD EPYC).", "Our DFT code, r²SCAN relaxation (9 atoms, 288 k-points, 6 steps): 17 s on 16 vCPUs (AMD EPYC).", "Our DFT code, r²SCAN single point with band energies (9 atoms, 300 k-points, bands at 390 k-points): 17 s on 16 vCPUs (AMD EPYC).", "Our DFT code, r²SCAN single point with density of states (9 atoms, 144 k-points, 1,152-point k-mesh for the density of states): 16 s on 16 vCPUs (AMD EPYC).", "Our DFT code, r²SCAN+SOC single point with density of states (9 atoms, 144 k-points, 1,152-point k-mesh for the density of states): 34 s on 16 vCPUs (AMD EPYC).", "Together these used 30 vCPU-minutes."]}}